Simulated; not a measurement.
{"formula": "Ca3Al2As4", "space_group": "C2/c", "property": "point defect", "of": {"defect": "Al on Ca's site", "site": ["Ca", "4e", 0, 0.0988, 0.25]}, "method": {"name": "r²SCAN supercell at one k-point, searched from several starting structures in PBEsol, corrected for its size, and set against HSE06's band edges", "program": "VASP 6.6.1, with our DFT code for the band edges and the permittivity, and pydefect 0.10.1 for the correction", "known_error": "This sort of defect wasn't checked systematically, but donors' levels deeper than 0.1 eV were 0.4 eV from measured ones on average, and anion vacancies' 0.6 eV; formation energies were 0.5 eV off for Schottky and Frenkel pairs, nearly all in halides, and a like calculation of neutral oxygen vacancies was 0.8 eV off."}, "notes": ["The remaining notes are on the crystal's structure and ground state.", "The gap in r²SCAN is typically 20 to 30% too narrow, by our tests."], "caution": "Some of these results are doubtful; see the notes after them.", "values": {"host_band_gap_eV": 1.73, "stable_charges": [1, 0, -1], "transition_levels": [{"charges": "+1/0", "above_valence_band_eV": 0.89, "below_conduction_band_eV": 0.84}, {"charges": "0/-1", "above_valence_band_eV": 1.2, "below_conduction_band_eV": 0.53}], "formation_energy_with_fermi_level_at_valence_band_top_eV": {"+1": 0.86, "0": 1.75, "-1": 2.96}, "formation_energy_with_fermi_level_in_mid_gap_eV": 1.73, "growth_for_these_energies": {"favours_the_defect": "most", "chemical_potentials_from_elements_at_0_K_eV": {"Al": 0.0, "Ca": -1.77}, "in_equilibrium_with": ["elemental Al", "solid AlAs from the Materials Project"]}, "opposite_growth": {"chemical_potentials_from_elements_at_0_K_eV": {"Al": -1.12, "Ca": -2.25}, "in_equilibrium_with": ["solid Ca₃AlAs₃ from the Materials Project", "solid Ca₅Al₂As₆ (structure by analogy)"], "adds_to_formation_energy_eV": 0.65}, "unpaired_electrons": {"+1": 0, "0": 1, "-1": 0}, "capture_of_a_carrier": {"charge_before": 0, "captures": "hole", "zero_phonon_line_eV": 0.89, "relaxation_energy_eV": 0.3, "mean_phonon_energy_meV": 24, "huang_rhys_factor": 12.9, "classical_barrier_to_nonradiative_capture_eV": 0.29, "emission_peak_if_radiative_eV": 0.59, "emission_width_at_300_K_eV": 0.31}}, "structure": {"cell": {"a": 12.982, "b": 10.108, "c": 6.636, "beta": 90.79}, "sites": [["Ca", "4e", 0, 0.0988, 0.25], ["Ca", "8f", 0.1214, 0.372, 0.9758], ["Al", "8f", 0.2038, 0.1241, 0.5891], ["As", "8f", 0.1115, 0.3294, 0.4763], ["As", "8f", 0.1544, 0.088, 0.9381]], "relaxed_in": "r²SCAN", "starting_structure": "a calculated one from the Materials Project"}, "ground_state": {"method": "r²SCAN", "program": "our DFT code", "energy_above_hull_meV_per_atom": 0, "magnetic_order": "none"}, "notes_on_the_results": {"notes": ["Charges from +1 to −1 were calculated, in a supercell of 54 atoms whose images lie 10.1 Å apart. There, at one mean-value k-point, away from Γ, VASP relaxed ten defect structures with PBEsol, and then, with r²SCAN, the best at each charge that the defect held. A relaxation stops, often at its first step in the second functional, once it is predicted to gain under 4 meV more in the first or 8 meV in the second, and that gain is counted. One that runs out of steps may have up to 50 meV left. The size correction (after Kumagai and Oba) uses a static permittivity of 14 to 24 by axis. Of two sites it is on the one that is lowest at a charge of +1, by 0.31 eV in PBEsol. Its other charges were started only there, and on another site its levels may differ.", "Aligned by the mean electrostatic potential, HSE06's valence-band top lies 0.18 eV below r²SCAN's, and its conduction-band bottom 0.11 eV above r²SCAN's, whose gap is 1.44 eV with the supercell's settings. Unless it is said below, a deep level stays put while those edges move, so its depth changes by that edge's shift.", "At a charge of +1, it has 6 As at 2.69 to 3.03 Å and 2 Al at 3.42 Å, where Ca had 6 As at 2.90 to 3.12 Å and 2 Al at 3.46 Å. At a charge of 0, with one unpaired electron and 41% of the atoms' spin on one Al, it has 4 As at 2.64 to 2.83 Å and 2 Al at 3.45 Å, where Ca had 6 As at 2.90 to 3.12 Å and 2 Al at 3.46 Å (of which 2 As are now 3.38 to 3.42 Å away), and lies 0.3 Å off the site. At a charge of −1, it has 5 As at 2.77 to 3.37 Å, 2 Ca at 3.29 to 3.37 Å and 2 Al at 3.45 Å, where Ca had 6 As at 2.90 to 3.12 Å and 2 Al at 3.46 Å (of which 1 As is now 3.40 Å away).", "At a charge of 0 the defect can capture a hole from the valence-band top, which frees 0.89 eV. The atoms then move, by 4.8 amu^½ Å in mass-weighted distance, and give 0.30 eV to phonons, so the emission peaks at 0.59 eV. Of that relaxation, 0.11 eV is the correction for the cell's size, mostly for the ions' polarisation beyond it. The motion and its forces are only those within the cell. By the forces that set off that motion, the phonons' mean energy is 24 meV, and so the Huang–Rhys factor is 13. That makes the band 0.20 eV wide at half its height in the cold, and 0.31 eV at 300 K. The two states' parabolas cross 0.29 eV up, which is the classical barrier to capture without light. Any error in HSE06's gap passes into these energies. Stiff modes rule the phonons' mean energy, so the Huang–Rhys factor is a lower bound. In our tests in GaN, this method's emission peaks were 0.15 to 0.9 eV too low.", "Places off the site weren't searched at a charge of +1, and so small an ion may lie lower at one. Only the nearest neighbours are listed, so longer bonds may be left out.", "Another form of this crystal is 4 meV per atom lower, so this one may be unstable to a distortion that this supercell can't hold."]}, "run_times": {"this_property": ["Our DFT code, r²SCAN single point (18 atoms, 24 k-points): 9 s on 4 vCPUs (AMD EPYC).", "Our DFT code, HSE06 single point with band energies (18 atoms, 36 k-points, bands at 1 k-point): 2.3 min on 32 vCPUs (AMD EPYC).", "Our DFT code, r²SCAN single point with band energies (18 atoms, 50 k-points, bands at 4 k-points): 15 s on 4 vCPUs (AMD EPYC).", "Our DFT code, r²SCAN DFPT Γ-point phonons, permittivity and Born charges with their ground state (18 atoms, 54 k-points, further k-points of its own for the field's response): 3.0 min on 16 vCPUs (AMD EPYC).", "pydefect, finite-size charge corrections, 11 runs: 2 to 3 s each on 4 vCPUs, summing to 24 s.", "Its runs, timed or not, include those on the perfect crystal, and any on an element, but not those behind its hull of competing phases."]}}